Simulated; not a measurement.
{"formula": "Li4Sm3HoSe8", "space_group": "R-3m", "property": "effective masses", "method": {"name": "r²SCAN without spin–orbit coupling or phonons, as the bare bands' conductivity masses, averaged over each edge's carriers at 300 K", "program": "Our DFT code and BoltzTraP2 26.3.1", "known_error": "We have no test with 4f electrons in the core, and in our tests against HSE06 with spin–orbit coupling, r²SCAN's mean masses were 8% off for the electrons of 12 semiconductors and 13% off for the holes of nine, which were mostly too light."}, "notes": ["A carrier's mass is the harmonic mean over directions.", "The distance to the next band is the least at one k-point, among the states within 0.1 eV of the edge.", "Real 4f levels, which are left out, can lie within the gap, and then take the place of a band edge.", "The calculated cell is nearly 4 copies of a smaller one. That folds the bands, so the next band can be the same one, brought from another wavevector.", "The remaining notes are on the crystal's structure and ground state.", "Sm and Ho are calculated as trivalent, with their 4f electrons held in the core, so those moments and levels are left out. Their PAW files are pslibrary's, regenerated with an added f projector that was set by agreement with VASP.", "Sm's empty 4f level may really lie below the conduction band, and narrow the gap.", "The gap in r²SCAN is typically 20 to 30% too narrow, by our tests."], "structure": {"cell": {"a": 8.233, "c": 19.527}, "sites": [["Li", "3a", 0, 0, 0], ["Li", "9e", 0.5, 0, 0], ["Sm", "9d", 0.5, 0, 0.5], ["Ho", "3b", 0, 0, 0.5], ["Se", "6c", 0, 0, 0.2521], ["Se", "18h", 0.1638, 0.8362, 0.5845]], "relaxed_in": "r²SCAN", "starting_structure": "a calculated one from the Alexandria database"}, "values": {"electron_mass_mₑ": 0.52, "electron_masses_by_direction_mₑ": {"in the ab plane": 0.49, "along c": 0.61}, "electron_density_of_states_mass_mₑ": 0.67, "effective_density_of_conduction_states_at_300_K_per_cm3": 1.4e+19, "distance_to_the_next_conduction_band_eV": 0.03, "hole_mass_mₑ": 0.76, "hole_masses_by_direction_mₑ": {"in the ab plane": 1.9, "along c": 0.34}, "hole_density_of_states_mass_mₑ": 1.9, "effective_density_of_valence_states_at_300_K_per_cm3": 6.4e+19, "distance_to_the_next_valence_band_eV": 0.08}, "ground_state": {"method": "r²SCAN", "program": "our DFT code", "energy_above_hull_meV_per_atom": 2, "magnetic_order_without_4f_moments": "none"}, "run_times": {"this_property": ["Our DFT code, r²SCAN single point with band energies, 2 runs (16 atoms, 3×3×3 k-mesh): 8 s (bands at 1 k-point) and 21 s (bands at 19 k-points) on 4 vCPUs (Intel Xeon).", "Our DFT code, r²SCAN single point with band energies, 5 runs (16 atoms, 3×3×3 k-mesh): from 23 s (bands at 110 k-points) to 44 s (bands at 320 k-points) on 16 vCPUs (Intel Xeon), summing to 2.5 min.", "BoltzTraP2, band interpolation and Boltzmann transport (16 atoms, 6 bands, 580 irreducible k-points): 12 s on 4 vCPUs (AMD EPYC).", "Together these used 44 vCPU-minutes."]}}